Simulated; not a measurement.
{"formula": "C14H18O8", "space_group": "P2_1", "property": "effective masses", "method": {"name": "r²SCAN+rVV10 without spin–orbit coupling or phonons, as the bare bands' conductivity masses, averaged over each edge's carriers at 300 K", "program": "The DFT code and BoltzTraP2 26.3.1"}, "notes": ["A carrier's mass is the harmonic mean over directions.", "The distance to the next band is the least at one k-point, among the states within 0.1 eV of the edge.", "A density-of-states mass gives the effective density of states at 300 K, and can lie under the conductivity mass where a band isn't parabolic.", "Values are capped at 50 mₑ. A heavier mass is only rough, and the interpolation's noise can make it far too light.", "Coordinates of k are in the reciprocal axes of the conventional cell.", "The remaining notes are on the crystal's structure and ground state.", "In a crystal of molecules, the gap in r²SCAN+rVV10 was typically 35 to 45% narrower than by G₀W₀ in our tests."], "caution": "The crystal's structure or ground state is in some doubt; see the notes after the results.", "values": {"electron_mass_mₑ": 23, "electron_masses_by_direction_mₑ": {"normal to the bc plane": 14, "along b": 26, "along c": "over 50"}, "electron_density_of_states_mass_mₑ": 13, "effective_density_of_conduction_states_at_300_K_per_cm3": 1.2e+21, "conduction_bottom_at": "zone-boundary point k = (0.5, 0, 0)", "distance_to_the_next_conduction_band_eV": 0.0, "hole_mass_mₑ": "over 50", "hole_masses_by_direction_mₑ": {"along b": 23, "at 13° from the normal to the bc plane": "over 50", "at 13° from c": "over 50"}, "hole_density_of_states_mass_mₑ": 15, "effective_density_of_valence_states_at_300_K_per_cm3": 1.4e+21, "valence_top_at": "Γ", "distance_to_the_next_valence_band_eV": 0.0}, "structure": {"cell": {"a": 10.669, "b": 6.157, "c": 10.988, "beta": 98.85}, "sites": [["C", "2a", 0.0263, 0, 0.3901], ["C", "2a", 0.0594, 0.8248, 0.7807], ["C", "2a", 0.0657, 0.3631, 0.3038], ["C", "2a", 0.098, 0.5353, 0.6341], ["C", "2a", 0.1231, 0.1448, 0.3476], ["C", "2a", 0.1281, 0.0568, 0.9515], ["C", "2a", 0.1552, 0.723, 0.7087], ["C", "2a", 0.1965, 0.2643, 0.9842], ["C", "2a", 0.2355, 0.6106, 0.2894], ["C", "2a", 0.3212, 0.6886, 0.2035], ["C", "2a", 0.3428, 0.1968, 0.4305], ["C", "2a", 0.3674, 0.7539, 0.8223], ["C", "2a", 0.4302, 0.2385, 0.5476], ["C", "2a", 0.4672, 0.6227, 0.9003], ["H", "2a", 0.044, 0.7192, 0.857], ["H", "2a", 0.0639, 0.8591, 0.4426], ["H", "2a", 0.0521, 0.4641, 0.3826], ["H", "2a", 0.1282, 0.3974, 0.9691], ["H", "2a", 0.1653, 0.0698, 0.2731], ["H", "2a", 0.164, 0.4238, 0.6014], ["H", "2a", 0.1928, 0.8469, 0.6523], ["H", "2a", 0.2367, 0.2622, 0.0812], ["H", "2a", 0.2679, 0.2899, 0.9249], ["H", "2a", 0.272, 0.6908, 0.1091], ["H", "2a", 0.3566, 0.8494, 0.2318], ["H", "2a", 0.4016, 0.5761, 0.2108], ["H", "2a", 0.4143, 0.1203, 0.6176], ["H", "2a", 0.4087, 0.3988, 0.582], ["H", "2a", 0.4404, 0.1932, 0.1039], ["H", "2a", 0.4642, 0.4546, 0.869], ["H", "2a", 0.4497, 0.6232, 0.9958], ["H", "2a", 0.4717, 0.7351, 0.4681], ["O", "2a", 0.1089, 0.0283, 0.8281], ["O", "2a", 0.0948, 0.928, 0.0236], ["O", "2a", 0.1465, 0.4745, 0.2316], ["O", "2a", 0.2221, 0.1755, 0.4521], ["O", "2a", 0.2447, 0.6565, 0.3977], ["O", "2a", 0.2608, 0.6347, 0.7929], ["O", "2a", 0.3785, 0.9399, 0.7904], ["O", "2a", 0.3728, 0.186, 0.3287]], "relaxed_in": "r²SCAN+rVV10", "starting_structure": "a measured one from the Crystallography Open Database"}, "ground_state": {"method": "r²SCAN+rVV10", "program": "dft", "energy_above_hull_meV_per_atom": 204, "magnetic_order": "none"}, "notes_on_the_results": {"notes": ["Electrons, whose edge lies at the zone-boundary point k = (0.5, 0, 0): 13.7 mₑ normal to the bc plane, 25.6 along b and 57 along c, with a harmonic mean of 23.1. Their density-of-states mass, with all bands and valleys, is 13.1 mₑ. At the edge's own wavevector, the next band lies 0.14 eV higher. Among the states within 0.1 eV of the edge, that vertical distance falls to zero.", "The valence band comes within 0.02 eV of its top at the zone-boundary point k = (0.5, 0, 0) too.", "Holes, whose edge lies at Γ: 23.3 mₑ along b, 230 at 13° from the normal to the bc plane and 590 at 13° from c, with a harmonic mean of 61. Their band comes within 0.02 eV of that edge at the zone-boundary point k = (0.5, 0, 0), where the gap counts as direct. Their density-of-states mass, with all bands and valleys, is 14.9 mₑ. At the edge's own wavevector, the next band lies 0.08 eV lower. Among the states within 0.1 eV of the edge, that vertical distance falls to zero.", "The remaining notes are on the crystal's structure and ground state.", "The crystal's relaxation moved far from the starting structure.", "Its volume ends 8% smaller and its cell's b ends 7% shorter than in the measured structure from which it began. The calculation leaves out thermal and zero-point expansion."], "on_the_method": {"known_error": "We have no test on crystals of molecules or on bands as narrow as its electrons' and holes', whose masses depend strongly on the functional, and whose real carriers often hop as small polarons."}}, "run_times": {"this_property": ["r²SCAN+rVV10 single point with band energies, 5 runs (80 atoms, 18 k-points): from 19 s (bands at 25 k-points) to 3.1 min (bands at 320 k-points) on 16 vCPUs, summing to 8.3 min.", "BoltzTraP2, band interpolation and Boltzmann transport (80 atoms, 16 bands, 94 irreducible k-points): 3 s on 4 vCPUs (AMD EPYC).", "Together these used 2.2 vCPU-hours."]}}